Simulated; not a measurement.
{"formula": "Ba6Mg11F34", "space_group": "P-1", "property": "electronic permittivity and Born charges", "method": {"name": "HSE06 perturbation theory, with the ions held, on the structure from r²SCAN", "program": "dft", "known_error": "In our tests of HSE06 on 19 crystals without moments, the electronic permittivity was typically 2% from the measured one, and at worst 35% too low."}, "notes": ["The indices and the reflectance, at normal incidence, hold well below the gap and above the vibrations, and the polarisability is by Clausius and Mossotti's relation. A single permittivity is a mean over directions, and the single index and the reflectance follow from the mean electronic permittivity. The principal indices are listed lowest first, and the birefringence is their spread.", "Tensors have x along a and y in the plane of a and b, and a Born tensor is that of the atom at its site's listed position, with a row for each direction of the field. An element's sites are numbered in the structure's order.", "The structure's stability wasn't tested in HSE06.", "The remaining notes are on the crystal's structure and ground state.", "The gap of a halide in r²SCAN is typically 25 to 35% too narrow, by our tests."], "values": {"electronic_permittivity": 2.13, "refractive_index": 1.46, "principal_refractive_indices": [1.455, 1.459, 1.466], "birefringence": 0.011, "reflectance_below_the_gap": 0.035, "electronic_polarisability_Å3_per_formula_unit": 43.8, "electronic_permittivity_tensor": [[2.12, 0.01, 0], [0.01, 2.14, 0.01], [0, 0.01, 2.13]], "born_charges_e": [{"site": "Ba1", "mean": 2.6, "tensor": [[2.56, 0.02, -0.02], [0.04, 2.62, 0.06], [0, 0.05, 2.64]]}, {"site": "Ba2", "mean": 2.6, "tensor": [[2.47, 0.13, -0.01], [0.13, 2.64, 0.09], [-0.03, 0.12, 2.68]]}, {"site": "Ba3", "mean": 2.61, "tensor": [[2.67, 0.05, 0.08], [0.04, 2.63, 0.07], [0.1, 0.05, 2.52]]}, {"site": "Mg1", "mean": 2.04, "tensor": [[1.94, 0.06, -0.01], [0.06, 2.05, 0.1], [-0.02, 0.09, 2.13]]}, {"site": "Mg2", "mean": 2.03, "tensor": [[2.07, -0.04, -0.01], [-0.03, 1.93, -0.02], [-0.01, 0, 2.07]]}, {"site": "Mg3", "mean": 2.02, "tensor": [[2.03, -0.04, 0.09], [0, 2.02, -0.04], [0.05, -0.04, 2.0]]}, {"site": "Mg4", "mean": 2.05, "tensor": [[2.06, 0.03, -0.05], [0, 2.11, -0.05], [-0.03, -0.07, 1.98]]}, {"site": "Mg5", "mean": 2.0, "tensor": [[1.88, -0.02, -0.05], [-0.04, 2.01, 0], [-0.03, 0.01, 2.1]]}, {"site": "Mg6", "mean": 2.04, "tensor": [[2.11, 0.04, 0.01], [0, 2.03, -0.03], [0, -0.01, 1.96]]}, {"site": "F1", "mean": -1.12, "tensor": [[-1.19, -0.02, 0.04], [-0.02, -1.06, 0.08], [0.05, 0.08, -1.11]]}, {"site": "F2", "mean": -1.1, "tensor": [[-1.2, -0.05, -0.04], [-0.04, -1.11, -0.02], [-0.05, -0.02, -1.01]]}, {"site": "F3", "mean": -1.05, "tensor": [[-1.06, 0.19, -0.01], [0.2, -1.03, 0.02], [-0.02, 0.02, -1.05]]}, {"site": "F4", "mean": -1.11, "tensor": [[-1.14, 0.11, 0], [0.11, -1.1, 0.01], [0, 0.01, -1.08]]}, {"site": "F5", "mean": -1.09, "tensor": [[-1.13, -0.07, 0.05], [-0.07, -1.1, -0.04], [0.06, -0.04, -1.04]]}, {"site": "F6", "mean": -1.1, "tensor": [[-1.1, 0.01, -0.03], [0.02, -1.05, 0.11], [-0.02, 0.11, -1.13]]}, {"site": "F7", "mean": -1.09, "tensor": [[-0.97, -0.12, -0.02], [-0.12, -1.13, -0.09], [0, -0.09, -1.17]]}, {"site": "F8", "mean": -1.11, "tensor": [[-1.0, -0.03, -0.05], [-0.03, -1.13, -0.06], [-0.04, -0.07, -1.22]]}, {"site": "F9", "mean": -1.12, "tensor": [[-1.12, -0.05, 0.11], [-0.05, -1.18, -0.03], [0.11, -0.03, -1.05]]}, {"site": "F10", "mean": -1.09, "tensor": [[-0.99, -0.15, 0.1], [-0.15, -1.14, 0.13], [0.09, 0.12, -1.13]]}, {"site": "F11", "mean": -1.09, "tensor": [[-1.01, -0.13, -0.21], [-0.13, -0.95, 0.02], [-0.21, 0.01, -1.31]]}, {"site": "F12", "mean": -1.13, "tensor": [[-1.0, -0.03, -0.08], [-0.03, -1.31, 0.07], [-0.1, 0.08, -1.09]]}, {"site": "F13", "mean": -1.19, "tensor": [[-1.26, -0.06, 0.08], [-0.08, -1.13, -0.04], [0.08, -0.05, -1.18]]}, {"site": "F14", "mean": -1.18, "tensor": [[-1.35, 0, 0.06], [-0.02, -1.07, 0.01], [0.07, 0.01, -1.12]]}, {"site": "F15", "mean": -1.12, "tensor": [[-1.12, 0.09, -0.03], [0.09, -1.2, -0.01], [-0.05, -0.01, -1.03]]}, {"site": "F16", "mean": -1.16, "tensor": [[-1.16, 0.11, -0.06], [0.12, -1.23, -0.26], [-0.07, -0.26, -1.09]]}, {"site": "F17", "mean": -1.11, "tensor": [[-1.02, 0.01, 0.06], [0.03, -1.11, -0.03], [0.07, -0.04, -1.2]]}]}, "structure": {"cell": {"a": 7.495, "b": 9.895, "c": 10.016, "alpha": 81.48, "beta": 72.27, "gamma": 71.82}, "sites": [["Ba", "2i", 0.212, 0.6358, 0.8444], ["Ba", "2i", 0.3257, 0.3454, 0.5314], ["Ba", "2i", 0.3615, 0.0959, 0.2305], ["Mg", "1a", 0, 0, 0], ["Mg", "2i", 0.1071, 0.7504, 0.5103], ["Mg", "2i", 0.1836, 0.4877, 0.2076], ["Mg", "2i", 0.1905, 0.0043, 0.6848], ["Mg", "2i", 0.2696, 0.2549, 0.8918], ["Mg", "2i", 0.3036, 0.7525, 0.1997], ["F", "2i", 0.0512, 0.371, 0.3601], ["F", "2i", 0.0554, 0.8641, 0.6704], ["F", "2i", 0.0603, 0.8926, 0.174], ["F", "2i", 0.0729, 0.4016, 0.8172], ["F", "2i", 0.1164, 0.1445, 0.0257], ["F", "2i", 0.1424, 0.1367, 0.5258], ["F", "2i", 0.156, 0.6266, 0.3492], ["F", "2i", 0.1999, 0.3719, 0.0569], ["F", "2i", 0.2401, 0.8968, 0.8666], ["F", "2i", 0.2648, 0.8539, 0.3647], ["F", "2i", 0.3072, 0.62, 0.0754], ["F", "2i", 0.3209, 0.1349, 0.7346], ["F", "2i", 0.3283, 0.6127, 0.5662], ["F", "2i", 0.42, 0.3602, 0.245], ["F", "2i", 0.4429, 0.3681, 0.7693], ["F", "2i", 0.4443, 0.882, 0.5967], ["F", "2i", 0.4785, 0.8619, 0.0719]], "relaxed_in": "r²SCAN", "starting_structure": "a measured one from the Crystallography Open Database"}, "ground_state": {"method": "r²SCAN", "program": "dft", "energy_above_hull_meV_per_atom": 2, "magnetic_order": "none"}, "run_times": {"this_property": ["HSE06 single point (51 atoms, 4 k-points): 24 s on 16 vCPUs (Intel Xeon).", "HSE06 DFPT permittivity and Born charges with their ground state (51 atoms, 4 k-points, further k-points of its own for the field's response): 3.1 min on 16 vCPUs (AMD EPYC).", "Together these used 55 vCPU-minutes."]}}